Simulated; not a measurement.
{"material": "amorphous Ga₀.₈Y₀.₂O₁.₅ on GaN", "family": "amorphous insulators on GaN and silicon carbide", "design": {"channel": "GaN", "host": "Ga", "guest": "Y", "share": 0.2, "nitrogen": 0}, "what": "one periodic stack of amorphous Ga₀.₈Y₀.₂O₁.₅ and GaN(0001), with two interfaces", "formula": "Ga160Y10H18N120O84", "method": "Quenched from the melt with the learned potential PET-MAD, and partly relaxed in r²SCAN with the channel's inner planes held. The barriers use this stack's line-up, HSE06 edges for the channel, and dielectric-dependent PBE0 edges for the vibrating glass. The channel is two mirrored halves, whose backs are capped with hydrogen and face each other across a gap.", "check_against_measurements": {"summary": "Barriers for holes were compared with 18 photoemission values from three groups, mostly of simple oxides on GaN. A change of insulator within one group's values was 0.63 eV off, against 1.03 eV for predicting no change, but among the metal oxides alone it was hardly better than predicting no change. Barriers for electrons failed the same check (1.6 eV off, no better than no change), and oxynitrides, the interface's own dipole and the other properties are unchecked.", "properties": {"barrier for holes": {"bar": "missed, with an error in a change of 0.63 eV, where 0.5 was allowed and predicting no change gives 1.03", "least_change_taken_as_resolved": "0.65 eV"}}, "failed": {"barrier for electrons": "an error in a change of 1.63 eV, against a bar of 0.50 and 1.60 for predicting no change"}}, "known_limit": "Against 12 measured cases on GaN and SiC, ten of this method's conduction edges were within about 0.8 eV, as often high as low. MgO's was about 3 eV too low, and that of an oxide of Al and Ti 1.5 eV too high. So a change in the barrier for electrons between insulators was no better than predicting none.", "caveats": ["By our own rule, a cell is partly crystallised if its cations' strongest Bragg peak is over half a perfect crystal's. Glassy ones have 0.15 to 0.4 of it, and some lie between.", "The hybrid's gaps of these glasses can miss those of real films by about 2 eV either way. Silica's is 9.9 eV against a measured 8.9 (Afanas'ev and Stesmans, 2000), and MgO's barriers on GaN are 2.3 eV for holes and 0.1 for electrons, against a measured 1.2 and 2.8 (Supardan and colleagues, 2019)."], "against_photoemission": "This very pair wasn't compared. In the check's Ga₂O₃ on GaN, the insulator's conduction edge over the channel's valence edge is 0.38 eV below one group's measured value, and the barrier for holes is within 0.1 eV of one group's measured value. This design may miss by another amount.", "quench_ps": 13.8, "partly_crystallised": false, "strongest_bragg_peak_of_the_cations": 0.237, "barriers_ev": {"electrons": 0.461, "holes": 1.292}, "r2scan_gap_at_one_k_point_ev": 2.422, "largest_force_left_ev_angstrom": 0.117, "structure_from_learned_potential": {"lattice_angstrom": [[9.567, 5.524, 0.0], [-9.567, 5.524, 0.0], [0.0, 0.0, 47.04]], "sites_fractional": [["Ga", 0.9978, 0.4973, 0.595], ["Ga", 0.1626, 0.8312, 0.5957], ["Ga", 0.9997, 0.0022, 0.5952], ["Ga", 0.1645, 0.3293, 0.5966], ["Ga", 0.3285, 0.6662, 0.5973], ["Ga", 0.3329, 0.1645, 0.5962], ["Ga", 0.5028, 0.5, 0.5978], ["Ga", 0.664, 0.8297, 0.5967], ["Ga", 0.4969, 0.9951, 0.5979], ["Ga", 0.6657, 0.3305, 0.5984], ["Ga", 0.8324, 0.6675, 0.5931], ["Ga", 0.832, 0.1679, 0.5967], ["N", 0.1636, 0.6652, 0.5824], ["N", 0.3323, 0.9974, 0.5833], ["N", 0.1684, 0.1666, 0.5822], ["N", 0.3329, 0.4995, 0.5847], ["N", 0.4975, 0.8306, 0.5832], ["N", 0.4999, 0.3312, 0.5836], ["N", 0.6646, 0.6659, 0.5819], ["N", 0.83, 0.9989, 0.5834], ["N", 0.6615, 0.1632, 0.5836], ["N", 0.83, 0.4964, 0.5825], ["N", 0.9996, 0.8353, 0.5815], ["N", 0.0007, 0.3325, 0.5822], ["Ga", 0.1668, 0.6666, 0.5411], ["Ga", 0.3338, 1.0, 0.5416], ["Ga", 0.1673, 0.167, 0.541], ["Ga", 0.3335, 0.5, 0.5422], ["Ga", 0.4998, 0.8333, 0.5417], ["Ga", 0.5006, 0.3333, 0.5419], ["Ga", 0.6656, 0.6665, 0.5409], ["Ga", 0.8326, 0.9998, 0.5416], ["Ga", 0.6656, 0.1663, 0.542], ["Ga", 0.8325, 0.4987, 0.5411], ["Ga", 0.0006, 0.834, 0.5406], ["Ga", 0.0001, 0.333, 0.5411], ["N", 0.0, 0.5, 0.5276], ["N", 0.1667, 0.8333, 0.5276], ["N", 0.0, 0.0, 0.5276], ["N", 0.1667, 0.3333, 0.5276], ["N", 0.3333, 0.6667, 0.5276], ["N", 0.3333, 0.1667, 0.5276], ["N", 0.5, 0.5, 0.5276], ["N", 0.6667, 0.8333, 0.5276], ["N", 0.5, 0.0, 0.5276], ["N", 0.6667, 0.3333, 0.5276], ["N", 0.8333, 0.6667, 0.5276], ["N", 0.8333, 0.1667, 0.5276], ["Ga", 0.0, 0.5, 0.486], ["Ga", 0.1667, 0.8333, 0.486], ["Ga", 0.0, 0.0, 0.486], ["Ga", 0.1667, 0.3333, 0.486], ["Ga", 0.3333, 0.6667, 0.486], ["Ga", 0.3333, 0.1667, 0.486], ["Ga", 0.5, 0.5, 0.486], ["Ga", 0.6667, 0.8333, 0.486], ["Ga", 0.5, 0.0, 0.486], ["Ga", 0.6667, 0.3333, 0.486], ["Ga", 0.8333, 0.6667, 0.486], ["Ga", 0.8333, 0.1667, 0.486], ["N", 0.1667, 0.6667, 0.4724], ["N", 0.3333, 1.0, 0.4724], ["N", 0.1667, 0.1667, 0.4724], ["N", 0.3333, 0.5, 0.4724], ["N", 0.5, 0.8333, 0.4724], ["N", 0.5, 0.3333, 0.4724], ["N", 0.6667, 0.6667, 0.4724], ["N", 0.8333, 1.0, 0.4724], ["N", 0.6667, 0.1667, 0.4724], ["N", 0.8333, 0.5, 0.4724], ["N", 0.0, 0.8333, 0.4724], ["N", 1.0, 0.3333, 0.4724], ["Ga", 0.1667, 0.6667, 0.4308], ["Ga", 0.3333, 1.0, 0.4308], ["Ga", 0.1667, 0.1667, 0.4308], ["Ga", 0.3333, 0.5, 0.4308], ["Ga", 0.5, 0.8333, 0.4308], ["Ga", 0.5, 0.3333, 0.4308], ["Ga", 0.6667, 0.6667, 0.4308], ["Ga", 0.8333, 1.0, 0.4308], ["Ga", 0.6667, 0.1667, 0.4308], ["Ga", 0.8333, 0.5, 0.4308], ["Ga", 0.0, 0.8333, 0.4308], ["Ga", 1.0, 0.3333, 0.4308], ["N", 0.0, 0.5, 0.4172], ["N", 0.1667, 0.8333, 0.4172], ["N", 0.0, 0.0, 0.4172], ["N", 0.1667, 0.3333, 0.4172], ["N", 0.3333, 0.6667, 0.4172], ["N", 0.3333, 0.1667, 0.4172], ["N", 0.5, 0.5, 0.4172], ["N", 0.6667, 0.8333, 0.4172], ["N", 0.5, 0.0, 0.4172], ["N", 0.6667, 0.3333, 0.4172], ["N", 0.8333, 0.6667, 0.4172], ["N", 0.8333, 0.1667, 0.4172], ["Ga", 0.0, 0.5, 0.3756], ["Ga", 0.1667, 0.8333, 0.3756], ["Ga", 0.0, 0.0, 0.3756], ["Ga", 0.1667, 0.3333, 0.3756], ["Ga", 0.3333, 0.6667, 0.3756], ["Ga", 0.3333, 0.1667, 0.3756], ["Ga", 0.5, 0.5, 0.3756], ["Ga", 0.6667, 0.8333, 0.3756], ["Ga", 0.5, 0.0, 0.3756], ["Ga", 0.6667, 0.3333, 0.3756], ["Ga", 0.8333, 0.6667, 0.3756], ["Ga", 0.8333, 0.1667, 0.3756], ["N", 0.1667, 0.6667, 0.362], ["N", 0.3333, 1.0, 0.362], ["N", 0.1667, 0.1667, 0.362], ["N", 0.3333, 0.5, 0.362], ["N", 0.5, 0.8333, 0.362], ["N", 0.5, 0.3333, 0.362], ["N", 0.6667, 0.6667, 0.362], ["N", 0.8333, 1.0, 0.362], ["N", 0.6667, 0.1667, 0.362], ["N", 0.8333, 0.5, 0.362], ["N", 0.0, 0.8333, 0.362], ["N", 1.0, 0.3333, 0.362], ["H", 0.3333, 1.0, 0.3403], ["H", 0.1667, 0.1667, 0.3403], ["H", 0.3333, 0.5, 0.3403], ["H", 0.5, 0.8333, 0.3403], ["H", 0.6667, 0.6667, 0.3403], ["H", 0.6667, 0.1667, 0.3403], ["H", 0.8333, 0.5, 0.3403], ["H", 0.0, 0.8333, 0.3403], ["H", 1.0, 0.3333, 0.3403], ["Ga", 0.9982, 0.4975, 0.9994], ["Ga", 0.1606, 0.8266, 0.9995], ["Ga", 0.9989, 0.9946, 0.9985], ["Ga", 0.1608, 0.3257, 0.9994], ["Ga", 0.3285, 0.6612, 0.9997], ["Ga", 0.3382, 0.1712, 0.0001], ["Ga", 0.4987, 0.499, 0.0004], ["Ga", 0.6632, 0.8324, 0.0005], ["Ga", 0.4934, 0.9975, 0.9997], ["Ga", 0.675, 0.3303, 0.0024], ["Ga", 0.8286, 0.6606, 0.9996], ["Ga", 0.8267, 0.1597, 0.0008], ["N", 0.165, 0.6629, 0.0135], ["N", 0.3278, 0.9984, 0.0127], ["N", 0.1662, 0.1619, 0.0132], ["N", 0.3278, 0.4941, 0.0132], ["N", 0.4943, 0.83, 0.0131], ["N", 0.5058, 0.3356, 0.0137], ["N", 0.6619, 0.6662, 0.0138], ["N", 0.8323, 0.9956, 0.0133], ["N", 0.6611, 0.1571, 0.0152], ["N", 0.8372, 0.5007, 0.0149], ["N", 0.9965, 0.8287, 0.0132], ["N", 0.9954, 0.3278, 0.0129], ["Ga", 0.1663, 0.6662, 0.0549], ["Ga", 0.3327, 0.9999, 0.0547], ["Ga", 0.1663, 0.1656, 0.0547], ["Ga", 0.3323, 0.4991, 0.0549], ["Ga", 0.4991, 0.8328, 0.0549], ["Ga", 0.5009, 0.334, 0.0553], ["Ga", 0.6663, 0.6667, 0.0551], ["Ga", 0.8336, 0.9993, 0.0549], ["Ga", 0.6659, 0.1649, 0.0559], ["Ga", 0.8346, 0.501, 0.0556], ["Ga", 0.9996, 0.8328, 0.0546], ["Ga", 0.9994, 0.333, 0.0547], ["N", 0.0, 0.5, 0.0688], ["N", 0.1667, 0.8333, 0.0688], ["N", 0.0, 0.0, 0.0688], ["N", 0.1667, 0.3333, 0.0688], ["N", 0.3333, 0.6667, 0.0688], ["N", 0.3333, 0.1667, 0.0688], ["N", 0.5, 0.5, 0.0688], ["N", 0.6667, 0.8333, 0.0688], ["N", 0.5, 0.0, 0.0688], ["N", 0.6667, 0.3333, 0.0688], ["N", 0.8333, 0.6667, 0.0688], ["N", 0.8333, 0.1667, 0.0688], ["Ga", 0.0, 0.5, 0.1104], ["Ga", 0.1667, 0.8333, 0.1104], ["Ga", 0.0, 0.0, 0.1104], ["Ga", 0.1667, 0.3333, 0.1104], ["Ga", 0.3333, 0.6667, 0.1104], ["Ga", 0.3333, 0.1667, 0.1104], ["Ga", 0.5, 0.5, 0.1104], ["Ga", 0.6667, 0.8333, 0.1104], ["Ga", 0.5, 0.0, 0.1104], ["Ga", 0.6667, 0.3333, 0.1104], ["Ga", 0.8333, 0.6667, 0.1104], ["Ga", 0.8333, 0.1667, 0.1104], ["N", 0.1667, 0.6667, 0.124], ["N", 0.3333, 1.0, 0.124], ["N", 0.1667, 0.1667, 0.124], ["N", 0.3333, 0.5, 0.124], ["N", 0.5, 0.8333, 0.124], ["N", 0.5, 0.3333, 0.124], ["N", 0.6667, 0.6667, 0.124], ["N", 0.8333, 1.0, 0.124], ["N", 0.6667, 0.1667, 0.124], ["N", 0.8333, 0.5, 0.124], ["N", 0.0, 0.8333, 0.124], ["N", 1.0, 0.3333, 0.124], ["Ga", 0.1667, 0.6667, 0.1656], ["Ga", 0.3333, 1.0, 0.1656], ["Ga", 0.1667, 0.1667, 0.1656], ["Ga", 0.3333, 0.5, 0.1656], ["Ga", 0.5, 0.8333, 0.1656], ["Ga", 0.5, 0.3333, 0.1656], ["Ga", 0.6667, 0.6667, 0.1656], ["Ga", 0.8333, 1.0, 0.1656], ["Ga", 0.6667, 0.1667, 0.1656], ["Ga", 0.8333, 0.5, 0.1656], ["Ga", 0.0, 0.8333, 0.1656], ["Ga", 1.0, 0.3333, 0.1656], ["N", 0.0, 0.5, 0.1792], ["N", 0.1667, 0.8333, 0.1792], ["N", 0.0, 0.0, 0.1792], ["N", 0.1667, 0.3333, 0.1792], ["N", 0.3333, 0.6667, 0.1792], ["N", 0.3333, 0.1667, 0.1792], ["N", 0.5, 0.5, 0.1792], ["N", 0.6667, 0.8333, 0.1792], ["N", 0.5, 0.0, 0.1792], ["N", 0.6667, 0.3333, 0.1792], ["N", 0.8333, 0.6667, 0.1792], ["N", 0.8333, 0.1667, 0.1792], ["Ga", 0.0, 0.5, 0.2208], ["Ga", 0.1667, 0.8333, 0.2208], ["Ga", 0.0, 0.0, 0.2208], ["Ga", 0.1667, 0.3333, 0.2208], ["Ga", 0.3333, 0.6667, 0.2208], ["Ga", 0.3333, 0.1667, 0.2208], ["Ga", 0.5, 0.5, 0.2208], ["Ga", 0.6667, 0.8333, 0.2208], ["Ga", 0.5, 0.0, 0.2208], ["Ga", 0.6667, 0.3333, 0.2208], ["Ga", 0.8333, 0.6667, 0.2208], ["Ga", 0.8333, 0.1667, 0.2208], ["N", 0.1667, 0.6667, 0.2345], ["N", 0.3333, 1.0, 0.2345], ["N", 0.1667, 0.1667, 0.2345], ["N", 0.3333, 0.5, 0.2345], ["N", 0.5, 0.8333, 0.2345], ["N", 0.5, 0.3333, 0.2345], ["N", 0.6667, 0.6667, 0.2345], ["N", 0.8333, 1.0, 0.2345], ["N", 0.6667, 0.1667, 0.2345], ["N", 0.8333, 0.5, 0.2345], ["N", 0.0, 0.8333, 0.2345], ["N", 1.0, 0.3333, 0.2345], ["H", 0.3333, 1.0, 0.2561], ["H", 0.1667, 0.1667, 0.2561], ["H", 0.3333, 0.5, 0.2561], ["H", 0.5, 0.8333, 0.2561], ["H", 0.6667, 0.6667, 0.2561], ["H", 0.6667, 0.1667, 0.2561], ["H", 0.8333, 0.5, 0.2561], ["H", 0.0, 0.8333, 0.2561], ["H", 1.0, 0.3333, 0.2561], ["O", 0.1964, 0.1572, 0.9152], ["Ga", 0.9745, 0.6034, 0.7538], ["Y", 0.4987, 0.3335, 0.6687], ["O", 0.7935, 0.6399, 0.9624], ["O", 0.2804, 0.2977, 0.6838], ["O", 0.9896, 0.9797, 0.9595], ["O", 0.7958, 0.3712, 0.9135], ["O", 0.847, 0.1311, 0.8553], ["O", 0.8892, 0.9906, 0.9085], ["O", 0.5208, 0.8064, 0.7558], ["O", 0.0236, 0.4967, 0.96], ["O", 0.6826, 0.3436, 0.6385], ["Ga", 0.4824, 0.788, 0.656], ["O", 0.0148, 0.0056, 0.6343], ["Y", 0.682, 0.1192, 0.6723], ["O", 0.32, 0.6695, 0.8536], ["O", 0.4788, 0.6296, 0.6778], ["Ga", 0.969, 0.7472, 0.8614], ["O", 0.4889, 0.0036, 0.9599], ["Ga", 0.7316, 0.1566, 0.8281], ["Ga", 0.4628, 0.6544, 0.778], ["O", 0.3135, 0.6878, 0.6365], ["O", 0.3605, 0.2389, 0.7781], ["Ga", 0.9925, 0.8461, 0.6531], ["O", 0.886, 0.2738, 0.808], ["Y", 0.3005, 0.0026, 0.9328], ["O", 0.3258, 0.652, 0.9588], ["Ga", 0.8139, 0.657, 0.8011], ["Ga", 0.5164, 0.1553, 0.7238], ["Ga", 0.0285, 0.1274, 0.9341], ["O", 0.845, 0.6771, 0.6324], ["Ga", 0.6204, 0.9916, 0.7691], ["Ga", 0.2279, 0.7149, 0.8808], ["O", 0.2623, 0.8215, 0.6831], ["O", 0.2975, 0.0375, 0.7296], ["Ga", 0.5582, 0.1099, 0.8829], ["Y", 0.2774, 0.908, 0.7691], ["O", 0.6566, 0.6932, 0.723], ["O", 0.0533, 0.1224, 0.8154], ["O", 0.4897, 0.6851, 0.8171], ["O", 0.9925, 0.4482, 0.7479], ["Ga", 0.003, 0.3255, 0.6547], ["O", 0.8415, 0.7981, 0.6795], ["O", 0.9915, 0.4962, 0.6349], ["O", 0.9637, 0.6504, 0.79], ["O", 0.836, 0.1966, 0.6345], ["O", 0.9646, 0.7556, 0.9004], ["O", 0.6235, 0.9877, 0.8101], ["Ga", 0.0027, 0.2481, 0.8311], ["O", 0.3493, 0.3749, 0.8224], ["O", 0.1522, 0.8305, 0.6352], ["O", 0.7002, 0.527, 0.6791], ["Ga", 0.6133, 0.5142, 0.7347], ["O", 0.6634, 0.058, 0.9064], ["O", 0.5347, 0.5, 0.6357], ["Ga", 0.2406, 0.1653, 0.8089], ["Ga", 0.6429, 0.0053, 0.945], ["O", 0.8627, 0.5476, 0.8609], ["O", 0.5058, 0.0597, 0.7585], ["Ga", 0.563, 0.5534, 0.8932], ["O", 0.5701, 0.8952, 0.6889], ["O", 0.5367, 0.4347, 0.8636], ["O", 0.7803, 0.0369, 0.7511], ["Ga", 0.487, 0.4043, 0.7967], ["O", 0.2705, 0.5392, 0.7853], ["Ga", 0.2984, 0.9544, 0.8388], ["O", 0.5361, 0.5375, 0.769], ["Ga", 0.1749, 0.6679, 0.9404], ["O", 0.6392, 0.837, 0.9595], ["O", 0.6378, 0.801, 0.6358], ["O", 0.4763, 0.4966, 0.9604], ["O", 0.005, 0.7975, 0.726], ["O", 0.7227, 0.3244, 0.9657], ["O", 0.8134, 0.1441, 0.9609], ["Ga", 0.4624, 0.8321, 0.8305], ["O", 0.1663, 0.8128, 0.9604], ["O", 0.6512, 0.2372, 0.8516], ["Y", 0.8244, 0.7877, 0.9299], ["Ga", 0.9746, 0.9345, 0.8059], ["Ga", 0.1736, 0.8883, 0.7073], ["Ga", 0.328, 0.9827, 0.6572], ["Ga", 0.1697, 0.1566, 0.6547], ["O", 0.1538, 0.9719, 0.7971], ["O", 0.8866, 0.7915, 0.8333], ["O", 0.3398, 0.8693, 0.8098], ["O", 0.9126, 0.2129, 0.6853], ["O", 0.6686, 0.4759, 0.8113], ["O", 0.1507, 0.9894, 0.6765], ["Y", 0.2987, 0.281, 0.872], ["Ga", 0.6574, 0.6621, 0.6586], ["O", 0.483, 0.9755, 0.6378], ["O", 0.0342, 0.0908, 0.7345], ["O", 0.3938, 0.418, 0.9091], ["O", 0.9758, 0.6317, 0.6768], ["O", 0.1758, 0.7094, 0.7479], ["Y", 0.8567, 0.8937, 0.7374], ["Ga", 0.6849, 0.4213, 0.8489], ["O", 0.7972, 0.5538, 0.7359], ["O", 0.4996, 0.3337, 0.7214], ["O", 0.1556, 0.8073, 0.858], ["O", 0.3284, 0.1561, 0.6364], ["Ga", 0.2771, 0.4702, 0.6945], ["Ga", 0.2964, 0.5227, 0.8269], ["Ga", 0.8455, 0.1149, 0.8935], ["O", 0.1719, 0.3694, 0.7298], ["O", 0.1416, 0.4887, 0.6755], ["Ga", 0.8947, 0.5534, 0.9012], ["O", 0.3022, 0.1211, 0.8432], ["O", 0.3057, 0.8205, 0.9131], ["O", 0.0827, 0.5845, 0.9048], ["Ga", 0.3103, 0.3159, 0.9419], ["O", 0.1365, 0.2924, 0.6355], ["O", 0.5814, 0.7098, 0.9101], ["Ga", 0.5232, 0.7473, 0.7145], ["Ga", 0.8335, 0.5153, 0.6504], ["Y", 0.251, 0.2202, 0.733], ["O", 0.1539, 0.2915, 0.9604], ["Y", 0.9241, 0.2385, 0.7304], ["Ga", 0.859, 0.6606, 0.7018], ["O", 0.4714, 0.1733, 0.906], ["O", 0.7136, 0.5568, 0.9097], ["O", 0.4692, 0.1243, 0.6819], ["O", 0.1593, 0.3716, 0.8503], ["O", 0.6985, 0.2111, 0.7139], ["Ga", 0.8885, 0.3294, 0.9417], ["Ga", 0.1886, 0.5375, 0.7487], ["Ga", 0.1505, 0.6539, 0.6605], ["Y", 0.6101, 0.3665, 0.9358], ["O", 0.8319, 0.8174, 0.7818], ["Ga", 0.4871, 0.6617, 0.9443], ["O", 0.4528, 0.9593, 0.8593], ["O", 0.3767, 0.2054, 0.9604], ["O", 0.3454, 0.6105, 0.723], ["O", 0.9752, 0.2559, 0.9169]]}, "structure_after_r2scan": {"lattice_angstrom": [[9.567, 5.524, 0.0], [-9.567, 5.524, 0.0], [0.0, 0.0, 47.04]], "sites_fractional": [["Ga", 0.9989, 0.4994, 0.5951], ["Ga", 0.1638, 0.8331, 0.5958], ["Ga", 0.0011, 0.0043, 0.5951], ["Ga", 0.1656, 0.3315, 0.5965], ["Ga", 0.3302, 0.6688, 0.5975], ["Ga", 0.3343, 0.1669, 0.5963], ["Ga", 0.5043, 0.5024, 0.5978], ["Ga", 0.6652, 0.8319, 0.5964], ["Ga", 0.4984, 0.9979, 0.5979], ["Ga", 0.6676, 0.333, 0.5987], ["Ga", 0.8336, 0.6696, 0.5931], ["Ga", 0.8334, 0.17, 0.5969], ["N", 0.1649, 0.6671, 0.5826], ["N", 0.3333, 0.9994, 0.5834], ["N", 0.1699, 0.169, 0.5822], ["N", 0.3341, 0.5018, 0.5848], ["N", 0.4986, 0.8331, 0.5832], ["N", 0.5017, 0.3335, 0.5837], ["N", 0.666, 0.6681, 0.5818], ["N", 0.8316, 0.0012, 0.5834], ["N", 0.6631, 0.1658, 0.5837], ["N", 0.8313, 0.4986, 0.5826], ["N", 0.001, 0.8373, 0.5816], ["N", 0.0018, 0.3347, 0.5823], ["Ga", 0.1668, 0.6668, 0.5412], ["Ga", 0.3339, 0.0002, 0.5417], ["Ga", 0.1676, 0.1674, 0.5411], ["Ga", 0.3337, 0.5004, 0.5423], ["Ga", 0.4997, 0.8336, 0.5417], ["Ga", 0.5008, 0.3336, 0.542], ["Ga", 0.6659, 0.6668, 0.5409], ["Ga", 0.8327, 0.0002, 0.5416], ["Ga", 0.6658, 0.1666, 0.542], ["Ga", 0.8325, 0.4988, 0.5412], ["Ga", 0.0007, 0.8343, 0.5406], ["Ga", 0.0004, 0.3333, 0.5412], ["N", 0.0, 0.5, 0.5276], ["N", 0.1667, 0.8333, 0.5276], ["N", 0.0, 0.0, 0.5276], ["N", 0.1667, 0.3333, 0.5276], ["N", 0.3333, 0.6667, 0.5276], ["N", 0.3333, 0.1667, 0.5276], ["N", 0.5, 0.5, 0.5276], ["N", 0.6667, 0.8333, 0.5276], ["N", 0.5, 0.0, 0.5276], ["N", 0.6667, 0.3333, 0.5276], ["N", 0.8333, 0.6667, 0.5276], ["N", 0.8333, 0.1667, 0.5276], ["Ga", 0.0, 0.5, 0.486], ["Ga", 0.1667, 0.8333, 0.486], ["Ga", 0.0, 0.0, 0.486], ["Ga", 0.1667, 0.3333, 0.486], ["Ga", 0.3333, 0.6667, 0.486], ["Ga", 0.3333, 0.1667, 0.486], ["Ga", 0.5, 0.5, 0.486], ["Ga", 0.6667, 0.8333, 0.486], ["Ga", 0.5, 0.0, 0.486], ["Ga", 0.6667, 0.3333, 0.486], ["Ga", 0.8333, 0.6667, 0.486], ["Ga", 0.8333, 0.1667, 0.486], ["N", 0.1667, 0.6667, 0.4724], ["N", 0.3333, 1.0, 0.4724], ["N", 0.1667, 0.1667, 0.4724], ["N", 0.3333, 0.5, 0.4724], ["N", 0.5, 0.8333, 0.4724], ["N", 0.5, 0.3333, 0.4724], ["N", 0.6667, 0.6667, 0.4724], ["N", 0.8333, 1.0, 0.4724], ["N", 0.6667, 0.1667, 0.4724], ["N", 0.8333, 0.5, 0.4724], ["N", 0.0, 0.8333, 0.4724], ["N", 1.0, 0.3333, 0.4724], ["Ga", 0.1667, 0.6667, 0.4308], ["Ga", 0.3333, 1.0, 0.4308], ["Ga", 0.1667, 0.1667, 0.4308], ["Ga", 0.3333, 0.5, 0.4308], ["Ga", 0.5, 0.8333, 0.4308], ["Ga", 0.5, 0.3333, 0.4308], ["Ga", 0.6667, 0.6667, 0.4308], ["Ga", 0.8333, 1.0, 0.4308], ["Ga", 0.6667, 0.1667, 0.4308], ["Ga", 0.8333, 0.5, 0.4308], ["Ga", 0.0, 0.8333, 0.4308], ["Ga", 1.0, 0.3333, 0.4308], ["N", 0.0, 0.5, 0.4172], ["N", 0.1667, 0.8333, 0.4172], ["N", 0.0, 0.0, 0.4172], ["N", 0.1667, 0.3333, 0.4172], ["N", 0.3333, 0.6667, 0.4172], ["N", 0.3333, 0.1667, 0.4172], ["N", 0.5, 0.5, 0.4172], ["N", 0.6667, 0.8333, 0.4172], ["N", 0.5, 0.0, 0.4172], ["N", 0.6667, 0.3333, 0.4172], ["N", 0.8333, 0.6667, 0.4172], ["N", 0.8333, 0.1667, 0.4172], ["Ga", 0.0, 0.5, 0.3756], ["Ga", 0.1667, 0.8333, 0.3756], ["Ga", 0.0, 0.0, 0.3756], ["Ga", 0.1667, 0.3333, 0.3756], ["Ga", 0.3333, 0.6667, 0.3756], ["Ga", 0.3333, 0.1667, 0.3756], ["Ga", 0.5, 0.5, 0.3756], ["Ga", 0.6667, 0.8333, 0.3756], ["Ga", 0.5, 0.0, 0.3756], ["Ga", 0.6667, 0.3333, 0.3756], ["Ga", 0.8333, 0.6667, 0.3756], ["Ga", 0.8333, 0.1667, 0.3756], ["N", 0.1667, 0.6667, 0.362], ["N", 0.3333, 1.0, 0.362], ["N", 0.1667, 0.1667, 0.362], ["N", 0.3333, 0.5, 0.362], ["N", 0.5, 0.8333, 0.362], ["N", 0.5, 0.3333, 0.362], ["N", 0.6667, 0.6667, 0.362], ["N", 0.8333, 1.0, 0.362], ["N", 0.6667, 0.1667, 0.362], ["N", 0.8333, 0.5, 0.362], ["N", 0.0, 0.8333, 0.362], ["N", 1.0, 0.3333, 0.362], ["H", 0.3333, 1.0, 0.3403], ["H", 0.1667, 0.1667, 0.3403], ["H", 0.3333, 0.5, 0.3403], ["H", 0.5, 0.8333, 0.3403], ["H", 0.6667, 0.6667, 0.3403], ["H", 0.6667, 0.1667, 0.3403], ["H", 0.8333, 0.5, 0.3403], ["H", 0.0, 0.8333, 0.3403], ["H", 1.0, 0.3333, 0.3403], ["Ga", 0.0013, 0.5006, 0.9992], ["Ga", 0.1635, 0.8299, 0.9993], ["Ga", 0.0008, 0.9971, 0.9985], ["Ga", 0.1635, 0.3278, 0.9992], ["Ga", 0.3308, 0.6637, 0.9997], ["Ga", 0.3408, 0.1749, 1.0], ["Ga", 0.5009, 0.5018, 0.0003], ["Ga", 0.6658, 0.8358, 0.0007], ["Ga", 0.4962, 0.9999, 0.0001], ["Ga", 0.6788, 0.3322, 0.0029], ["Ga", 0.8296, 0.6617, 0.9993], ["Ga", 0.8301, 0.1631, 0.0008], ["N", 0.1678, 0.6661, 0.0134], ["N", 0.3306, 0.0017, 0.0127], ["N", 0.1684, 0.1642, 0.0132], ["N", 0.3301, 0.4964, 0.0131], ["N", 0.4964, 0.832, 0.0133], ["N", 0.5093, 0.3388, 0.0135], ["N", 0.6644, 0.669, 0.0136], ["N", 0.8349, 0.9986, 0.0134], ["N", 0.664, 0.1589, 0.0154], ["N", 0.8405, 0.5037, 0.015], ["N", 0.9979, 0.8303, 0.0129], ["N", 0.9986, 0.3309, 0.0128], ["Ga", 0.1666, 0.6665, 0.0549], ["Ga", 0.3328, 0.0002, 0.0547], ["Ga", 0.1665, 0.1659, 0.0547], ["Ga", 0.3326, 0.4994, 0.0549], ["Ga", 0.4994, 0.8332, 0.055], ["Ga", 0.5013, 0.3344, 0.0552], ["Ga", 0.6667, 0.6671, 0.0551], ["Ga", 0.8339, 0.9998, 0.055], ["Ga", 0.6662, 0.1651, 0.056], ["Ga", 0.8353, 0.5016, 0.0556], ["Ga", 0.9996, 0.8329, 0.0545], ["Ga", 1.0, 0.3334, 0.0547], ["N", 0.0, 0.5, 0.0688], ["N", 0.1667, 0.8333, 0.0688], ["N", 0.0, 0.0, 0.0688], ["N", 0.1667, 0.3333, 0.0688], ["N", 0.3333, 0.6667, 0.0688], ["N", 0.3333, 0.1667, 0.0688], ["N", 0.5, 0.5, 0.0688], ["N", 0.6667, 0.8333, 0.0688], ["N", 0.5, 0.0, 0.0688], ["N", 0.6667, 0.3333, 0.0688], ["N", 0.8333, 0.6667, 0.0688], ["N", 0.8333, 0.1667, 0.0688], ["Ga", 0.0, 0.5, 0.1104], ["Ga", 0.1667, 0.8333, 0.1104], ["Ga", 0.0, 0.0, 0.1104], ["Ga", 0.1667, 0.3333, 0.1104], ["Ga", 0.3333, 0.6667, 0.1104], ["Ga", 0.3333, 0.1667, 0.1104], ["Ga", 0.5, 0.5, 0.1104], ["Ga", 0.6667, 0.8333, 0.1104], ["Ga", 0.5, 0.0, 0.1104], ["Ga", 0.6667, 0.3333, 0.1104], ["Ga", 0.8333, 0.6667, 0.1104], ["Ga", 0.8333, 0.1667, 0.1104], ["N", 0.1667, 0.6667, 0.124], ["N", 0.3333, 1.0, 0.124], ["N", 0.1667, 0.1667, 0.124], ["N", 0.3333, 0.5, 0.124], ["N", 0.5, 0.8333, 0.124], ["N", 0.5, 0.3333, 0.124], ["N", 0.6667, 0.6667, 0.124], ["N", 0.8333, 1.0, 0.124], ["N", 0.6667, 0.1667, 0.124], ["N", 0.8333, 0.5, 0.124], ["N", 0.0, 0.8333, 0.124], ["N", 1.0, 0.3333, 0.124], ["Ga", 0.1667, 0.6667, 0.1656], ["Ga", 0.3333, 1.0, 0.1656], ["Ga", 0.1667, 0.1667, 0.1656], ["Ga", 0.3333, 0.5, 0.1656], ["Ga", 0.5, 0.8333, 0.1656], ["Ga", 0.5, 0.3333, 0.1656], ["Ga", 0.6667, 0.6667, 0.1656], ["Ga", 0.8333, 1.0, 0.1656], ["Ga", 0.6667, 0.1667, 0.1656], ["Ga", 0.8333, 0.5, 0.1656], ["Ga", 0.0, 0.8333, 0.1656], ["Ga", 1.0, 0.3333, 0.1656], ["N", 0.0, 0.5, 0.1792], ["N", 0.1667, 0.8333, 0.1792], ["N", 0.0, 0.0, 0.1792], ["N", 0.1667, 0.3333, 0.1792], ["N", 0.3333, 0.6667, 0.1792], ["N", 0.3333, 0.1667, 0.1792], ["N", 0.5, 0.5, 0.1792], ["N", 0.6667, 0.8333, 0.1792], ["N", 0.5, 0.0, 0.1792], ["N", 0.6667, 0.3333, 0.1792], ["N", 0.8333, 0.6667, 0.1792], ["N", 0.8333, 0.1667, 0.1792], ["Ga", 0.0, 0.5, 0.2208], ["Ga", 0.1667, 0.8333, 0.2208], ["Ga", 0.0, 0.0, 0.2208], ["Ga", 0.1667, 0.3333, 0.2208], ["Ga", 0.3333, 0.6667, 0.2208], ["Ga", 0.3333, 0.1667, 0.2208], ["Ga", 0.5, 0.5, 0.2208], ["Ga", 0.6667, 0.8333, 0.2208], ["Ga", 0.5, 0.0, 0.2208], ["Ga", 0.6667, 0.3333, 0.2208], ["Ga", 0.8333, 0.6667, 0.2208], ["Ga", 0.8333, 0.1667, 0.2208], ["N", 0.1667, 0.6667, 0.2345], ["N", 0.3333, 1.0, 0.2345], ["N", 0.1667, 0.1667, 0.2345], ["N", 0.3333, 0.5, 0.2345], ["N", 0.5, 0.8333, 0.2345], ["N", 0.5, 0.3333, 0.2345], ["N", 0.6667, 0.6667, 0.2345], ["N", 0.8333, 1.0, 0.2345], ["N", 0.6667, 0.1667, 0.2345], ["N", 0.8333, 0.5, 0.2345], ["N", 0.0, 0.8333, 0.2345], ["N", 1.0, 0.3333, 0.2345], ["H", 0.3333, 1.0, 0.2561], ["H", 0.1667, 0.1667, 0.2561], ["H", 0.3333, 0.5, 0.2561], ["H", 0.5, 0.8333, 0.2561], ["H", 0.6667, 0.6667, 0.2561], ["H", 0.6667, 0.1667, 0.2561], ["H", 0.8333, 0.5, 0.2561], ["H", 0.0, 0.8333, 0.2561], ["H", 1.0, 0.3333, 0.2561], ["O", 0.2047, 0.1665, 0.9147], ["Ga", 0.9797, 0.6158, 0.7543], ["Y", 0.502, 0.3421, 0.6688], ["O", 0.7898, 0.6328, 0.962], ["O", 0.285, 0.3066, 0.6838], ["O", 0.9901, 0.9829, 0.9594], ["O", 0.8066, 0.3832, 0.9144], ["O", 0.852, 0.1466, 0.8555], ["O", 0.896, 0.9942, 0.9077], ["O", 0.5333, 0.8235, 0.7552], ["O", 0.032, 0.5035, 0.9599], ["O", 0.6856, 0.3487, 0.6389], ["Ga", 0.4877, 0.7972, 0.6557], ["O", 0.0201, 0.0111, 0.6341], ["Y", 0.6872, 0.1298, 0.6722], ["O", 0.3271, 0.688, 0.8528], ["O", 0.4842, 0.6376, 0.678], ["Ga", 0.9774, 0.7612, 0.8621], ["O", 0.4966, 0.0102, 0.9604], ["Ga", 0.7367, 0.1732, 0.8282], ["Ga", 0.4724, 0.6718, 0.7776], ["O", 0.3179, 0.6958, 0.6365], ["O", 0.3678, 0.2547, 0.7787], ["Ga", 0.9963, 0.8523, 0.6531], ["O", 0.8913, 0.2937, 0.8086], ["Y", 0.317, 0.0143, 0.9332], ["O", 0.3318, 0.6592, 0.9589], ["Ga", 0.8209, 0.6739, 0.8019], ["Ga", 0.5213, 0.167, 0.7238], ["Ga", 0.0356, 0.1312, 0.9336], ["O", 0.8467, 0.6812, 0.6323], ["Ga", 0.6271, 0.0084, 0.7688], ["Ga", 0.2377, 0.7296, 0.8809], ["O", 0.2668, 0.8314, 0.6834], ["O", 0.3004, 0.0487, 0.7298], ["Ga", 0.5719, 0.1284, 0.8838], ["Y", 0.2789, 0.9236, 0.7697], ["O", 0.6644, 0.7053, 0.7232], ["O", 0.0589, 0.1402, 0.8174], ["O", 0.4974, 0.7048, 0.8165], ["O", 0.0001, 0.4624, 0.7482], ["Ga", 0.0079, 0.3357, 0.6544], ["O", 0.8444, 0.8059, 0.6787], ["O", 0.994, 0.5013, 0.6351], ["O", 0.9687, 0.6656, 0.7903], ["O", 0.8399, 0.2015, 0.6345], ["O", 0.9689, 0.7613, 0.9012], ["O", 0.6288, 0.0053, 0.81], ["Ga", 0.0076, 0.2682, 0.8316], ["O", 0.3541, 0.3939, 0.8223], ["O", 0.1539, 0.8333, 0.6354], ["O", 0.7038, 0.5345, 0.6795], ["Ga", 0.6199, 0.5255, 0.7349], ["O", 0.6709, 0.0655, 0.9067], ["O", 0.5379, 0.5061, 0.6357], ["Ga", 0.2441, 0.1797, 0.8086], ["Ga", 0.65, 0.0125, 0.9452], ["O", 0.8703, 0.561, 0.8606], ["O", 0.5094, 0.073, 0.7589], ["Ga", 0.5636, 0.5593, 0.8937], ["O", 0.5766, 0.9053, 0.6884], ["O", 0.5365, 0.4418, 0.8639], ["O", 0.7916, 0.0561, 0.7527], ["Ga", 0.4926, 0.4206, 0.797], ["O", 0.2793, 0.5584, 0.7849], ["Ga", 0.3098, 0.9746, 0.8405], ["O", 0.542, 0.5515, 0.769], ["Ga", 0.1829, 0.6765, 0.9401], ["O", 0.6443, 0.8429, 0.9599], ["O", 0.6403, 0.8059, 0.6355], ["O", 0.4817, 0.5025, 0.9601], ["O", 0.0074, 0.811, 0.7259], ["O", 0.7346, 0.3297, 0.9666], ["O", 0.8207, 0.1488, 0.9609], ["Ga", 0.4699, 0.851, 0.8301], ["O", 0.1736, 0.8205, 0.9603], ["O", 0.6589, 0.2541, 0.8523], ["Y", 0.8273, 0.7914, 0.93], ["Ga", 0.977, 0.9523, 0.8071], ["Ga", 0.1778, 0.8982, 0.7076], ["Ga", 0.3329, 0.9917, 0.6576], ["Ga", 0.1734, 0.1634, 0.6549], ["O", 0.1527, 0.9908, 0.7955], ["O", 0.8956, 0.8074, 0.8342], ["O", 0.3449, 0.8902, 0.8106], ["O", 0.9179, 0.2271, 0.6854], ["O", 0.6736, 0.4941, 0.8122], ["O", 0.1551, 0.9972, 0.6764], ["Y", 0.2978, 0.2991, 0.8708], ["Ga", 0.6622, 0.6694, 0.6583], ["O", 0.487, 0.983, 0.638], ["O", 0.0393, 0.1044, 0.7344], ["O", 0.387, 0.4355, 0.9085], ["O", 0.9794, 0.6408, 0.6769], ["O", 0.1805, 0.7253, 0.7482], ["Y", 0.8621, 0.9084, 0.7385], ["Ga", 0.6895, 0.4366, 0.8493], ["O", 0.8032, 0.5643, 0.7361], ["O", 0.5055, 0.3446, 0.7217], ["O", 0.1658, 0.828, 0.8598], ["O", 0.3326, 0.1622, 0.6366], ["Ga", 0.2839, 0.483, 0.6944], ["Ga", 0.3034, 0.5422, 0.8262], ["Ga", 0.8504, 0.1183, 0.8933], ["O", 0.1813, 0.3845, 0.7297], ["O", 0.1478, 0.4996, 0.6754], ["Ga", 0.9036, 0.5613, 0.9006], ["O", 0.3057, 0.1374, 0.8433], ["O", 0.3172, 0.8293, 0.9136], ["O", 0.0924, 0.5957, 0.9043], ["Ga", 0.3163, 0.3237, 0.9411], ["O", 0.1399, 0.2985, 0.6356], ["O", 0.5903, 0.719, 0.9107], ["Ga", 0.5304, 0.7587, 0.714], ["Ga", 0.8361, 0.5215, 0.6508], ["Y", 0.256, 0.2322, 0.7328], ["O", 0.1592, 0.2948, 0.9603], ["Y", 0.9312, 0.253, 0.7304], ["Ga", 0.8627, 0.6719, 0.7019], ["O", 0.4883, 0.1885, 0.9083], ["O", 0.7163, 0.5619, 0.9088], ["O", 0.4743, 0.1337, 0.6822], ["O", 0.165, 0.3941, 0.8502], ["O", 0.7032, 0.2191, 0.7144], ["Ga", 0.8984, 0.3357, 0.9416], ["Ga", 0.1962, 0.5542, 0.7483], ["Ga", 0.1549, 0.6643, 0.6606], ["Y", 0.6266, 0.3861, 0.9384], ["O", 0.8343, 0.8328, 0.7831], ["Ga", 0.4917, 0.6686, 0.9442], ["O", 0.4635, 0.9779, 0.86], ["O", 0.3822, 0.2139, 0.9606], ["O", 0.3502, 0.6281, 0.7225], ["O", 0.9813, 0.2595, 0.9167]]}, "definitions": "The barrier for holes is the channel's valence edge less the insulator's, and that for electrons is the insulator's conduction edge less the channel's. By our own rule, the glass's valence edge passes over one filled level for every 20 anions, which in oxides usually puts it 0.2 to 0.7 eV under the highest, and with nitrogen can put it further. Its conduction edge passes over up to as many empty levels that are spread over fewer than ten atoms.", "run_times": ["r²SCAN and HSE06 on the channel's crystal (4 atoms): 11 s on 16 vCPUs (Intel Xeon).", "melt, quench and vibrations of the glass with PET-MAD, 6 runs (115 atoms): 2,628 to 3,649 s each on 4 vCPUs (AMD EPYC).", "r²SCAN relaxation of the glass in the DFT code, 6 runs (115 atoms): 201 to 495 s each on 16 vCPUs (AMD EPYC).", "levels of the glass in the DFT code, once with HSE06 and twice with dielectric-dependent PBE0, 6 runs (115 atoms): 337 to 720 s each on 16 vCPUs (AMD EPYC, Intel Xeon).", "melt and quench of the insulator on the channel with PET-MAD, 10 runs (302 atoms): 763 to 1,830 s each on 16 vCPUs (AMD EPYC, Intel Xeon).", "r²SCAN relaxation of the stack in the DFT code, 10 runs (392 atoms): 367 to 997 s each on 16 vCPUs (Intel Xeon)."]}